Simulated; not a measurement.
{"formula": "Li4Cu3MnO8", "space_group": "R-3m", "property": "plasma frequency and Fermi velocity", "method": {"name": "r²SCAN+U (U = 3 eV on Cu and 1.7 eV on Mn)", "program": "The DFT code and BoltzTraP2 26.3.1", "known_error": "In our tests on 28 metals, its plasma frequencies missed the measured ones by 13% in the median and were mostly too high, most of all in the magnets Fe and FeSn, at 1.7 and 2.6 times the measured."}, "notes": ["BoltzTraP2 interpolated the bands from 213 irreducible k-points. The sums over the Fermi surface are at 300 K, without spin–orbit coupling. The plasma frequency is Drude's, unscreened. All electrons are taken to have one mean free path λ, which isn't calculated. Correlations that make electrons heavier are left out.", "These figures depend on the U, and this method can leave a real Mott insulator metallic.", "These are the figures of the magnetic order that is given, and can change much with that order.", "The remaining notes are on the crystal's structure and ground state.", "r²SCAN+U can choose the wrong magnetic order, or give one to a crystal that really has none."], "caution": "Some of these results are doubtful; see the notes after them.", "structure": {"cell": {"a": 5.801, "c": 14.208}, "sites": [["Li", "3a", 0, 0, 0], ["Li", "9e", 0.5, 0, 0], ["Cu", "9d", 0.5, 0, 0.5], ["Mn", "3b", 0, 0, 0.5], ["O", "6c", 0, 0, 0.2389], ["O", "18h", 0.156, 0.844, 0.577]], "relaxed_in": "r²SCAN+U (U = 3 eV on Cu and 1.7 eV on Mn)", "starting_structure": "a calculated one from the Alexandria database"}, "values": {"plasma_frequency_eV": 1.73, "rms_fermi_velocity_1e5_m_per_s": 1.97, "resistivity_times_mean_free_path_1e-16_ohm_m2": 33.2, "lowest_plasma_frequency_eV": 0.12, "highest_plasma_frequency_eV": 2.12, "resistivity_times_mean_free_path_along_best_axis_1e-16_ohm_m2": 22.2, "resistivity_times_mean_free_path_along_worst_axis_1e-16_ohm_m2": null}, "ground_state": {"method": "r²SCAN+U", "program": "dft", "energy_above_hull_meV_per_atom": 52, "magnetic_order": "antiferromagnetic", "kind_of_order_is_decided_in_this_method": false}, "notes_on_the_results": {"notes": ["The plasma frequency is 2.12 eV in the ab plane and 0.12 along c, with a root mean square of 1.73. On their own k-mesh, these sums have 0.25 states per eV and atom at the Fermi level.", "The resistivity times λ is 22.2 × 10⁻¹⁶ Ω m² in the ab plane and 6900 along c, with a harmonic mean of 33.2. A product of over 999 isn't given as a value, since it is only rough, and the k-mesh's noise can make it far too low.", "A plasma frequency under 0.2 eV may be mostly the k-mesh's noise.", "The remaining notes are on the crystal's structure and ground state.", "The magnetic order is undecided, since the lowest states are too close to rank with confidence.", "The Mn ions lie on a symmetry axis and, by a rough count from the net moment, may have their d level partly filled. Uniform strains that split it led to no clearly lower state, but no run started from a Jahn–Teller distortion that alternates from ion to ion. So r²SCAN+U could have missed a gap that needs such a distortion, or an order of the orbitals or charges.", "The ground state's Fermi level lies about 0.3 eV above a gap of about 0.7 eV, with 2 electrons between them for every 32 atoms, and about 0.4 eV below a gap of about 0.3 eV, with 4 holes between them for every 32 atoms.", "The crystal comes out as a metal with its U, which suits insulators: a U favours moments, and an order of charges or orbitals that would open a gap can be missed."]}, "run_times": {"this_property": ["r²SCAN+U single point with band energies, 5 runs (32 atoms, 864 k-points, spin-polarised): from 72 s (bands at 213 k-points) to 3.1 min (bands at 320 k-points) on 16 vCPUs (Intel Xeon), summing to 9.6 min.", "BoltzTraP2, band interpolation and Boltzmann transport, 3 runs (32 atoms, 6 bands): from 4 s (35 irreducible k-points) to 5 s (213 irreducible k-points) on 4 vCPUs (AMD EPYC), summing to 13 s.", "Together these used 2.6 vCPU-hours."]}}